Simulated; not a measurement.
{"formula": "NaSi", "space_group": "C2/c", "property": "infrared spectrum", "method": {"name": "r²SCAN, from the harmonic vibrations at Γ and the Born charges", "program": "dft", "known_error": "In our tests of r²SCAN on 200 measured infrared and Raman lines of 41 crystals, half of the frequencies were within 1.6% and nine in ten within 7%, soft ones worst, but no intensity was compared with a measurement."}, "notes": ["By symmetry, the optical modes are 12Ag + 12Bg, seen in Raman spectra alone; and 11Au + 10Bu, seen in infrared spectra alone.", "Only a few kinds of bond are examined in naming a mode's motion, so it may also stretch others.", "The lines are at their harmonic, transverse frequencies. Stability away from Γ wasn't calculated. Intensities are areas, averaged over directions and for a mole of the formula as it's written. A relative one has the largest as 100, and is null where symmetry forbids the line. Brackets give the direction of the field that is absorbed. Only the main shares of the kinetic energy are given.", "The remaining notes are on the crystal's structure and ground state.", "The gap in r²SCAN is typically 20 to 30% too narrow, by our tests."], "caution": "Some of these results are doubtful; see the notes after them.", "structure": {"cell": {"a": 12.094, "b": 6.429, "c": 11.061, "beta": 118.25}, "sites": [["Na", "8f", 0.1455, 0.1643, 0.1439], ["Na", "8f", 0.1348, 0.4093, 0.4563], ["Si", "8f", 0.0644, 0.3027, 0.6912], ["Si", "8f", 0.0951, 0.0444, 0.8583]], "relaxed_in": "r²SCAN", "starting_structure": "a calculated one from the Materials Project"}, "values": {"infrared_active_lines": 21, "strongest_line_cm-1": 205, "its_intensity_km_per_mol": 62.1, "total_intensity_km_per_mol": 381, "highest_polar_longitudinal_frequency_cm-1": 504, "lines": [{"frequency_cm-1": 59, "symmetry": "Bg", "relative_intensity": null, "raman_active": true, "kinetic_energy": "Na 72%, Si 28%"}, {"frequency_cm-1": 72, "symmetry": "Ag", "relative_intensity": null, "raman_active": true, "kinetic_energy": "Si 64%, Na 36%"}, {"frequency_cm-1": 76, "symmetry": "Bg", "relative_intensity": null, "raman_active": true, "kinetic_energy": "Si 56%, Na 44%"}, {"frequency_cm-1": 77, "symmetry": "Ag", "relative_intensity": null, "raman_active": true, "kinetic_energy": "Na 98%"}, {"frequency_cm-1": 79, "symmetry": "Au (∥ b)", "relative_intensity": 36, "raman_active": false, "kinetic_energy": "Na 64%, Si 36%"}, {"frequency_cm-1": 80, "symmetry": "Bu (⊥ b)", "relative_intensity": 12, "raman_active": false, "kinetic_energy": "Si 71%, Na 29%", "motion": "turns Si₄ groups"}, {"frequency_cm-1": 87, "symmetry": "Bg", "relative_intensity": null, "raman_active": true, "kinetic_energy": "Na 56%, Si 44%"}, {"frequency_cm-1": 92, "symmetry": "Bu (⊥ b)", "relative_intensity": 4, "raman_active": false, "kinetic_energy": "Na 83%, Si 17%"}, {"frequency_cm-1": 98, "symmetry": "Au (∥ b)", "relative_intensity": 15, "raman_active": false, "kinetic_energy": "Na 82%, Si 18%"}, {"frequency_cm-1": 99, "symmetry": "Ag", "relative_intensity": null, "raman_active": true, "kinetic_energy": "Si 54%, Na 46%"}, {"frequency_cm-1": 104, "symmetry": "Bg", "relative_intensity": null, "raman_active": true, "kinetic_energy": "Si 69%, Na 31%"}, {"frequency_cm-1": 111, "symmetry": "Ag", "relative_intensity": null, "raman_active": true, "kinetic_energy": "Na 95%"}, {"frequency_cm-1": 112, "symmetry": "Au (∥ b)", "relative_intensity": 19, "raman_active": false, "kinetic_energy": "Na 63%, Si 37%"}, {"frequency_cm-1": 115, "symmetry": "Bu (⊥ b)", "relative_intensity": 18, "raman_active": false, "kinetic_energy": "Si 82%, Na 18%", "motion": "turns Si₄ groups"}, {"frequency_cm-1": 116, "symmetry": "Bg", "relative_intensity": null, "raman_active": true, "kinetic_energy": "Na 52%, Si 48%"}, {"frequency_cm-1": 125, "symmetry": "Bu (⊥ b)", "relative_intensity": 80, "raman_active": false, "kinetic_energy": "Na 71%, Si 29%"}, {"frequency_cm-1": 128, "symmetry": "Ag", "relative_intensity": null, "raman_active": true, "kinetic_energy": "Na 85%"}, {"frequency_cm-1": 136, "symmetry": "Bu (⊥ b)", "relative_intensity": 46, "raman_active": false, "kinetic_energy": "Na 88%"}, {"frequency_cm-1": 138, "symmetry": "Bg", "relative_intensity": null, "raman_active": true, "kinetic_energy": "Na 68%, Si 32%"}, {"frequency_cm-1": 150, "symmetry": "Au (∥ b)", "relative_intensity": 2, "raman_active": false, "kinetic_energy": "Na 93%"}, {"frequency_cm-1": 151, "symmetry": "Bu (⊥ b)", "relative_intensity": 2, "raman_active": false, "kinetic_energy": "Na 95%"}, {"frequency_cm-1": 152, "symmetry": "Ag", "relative_intensity": null, "raman_active": true, "kinetic_energy": "Na 73%, Si 27%"}, {"frequency_cm-1": 158, "symmetry": "Bg", "relative_intensity": null, "raman_active": true, "kinetic_energy": "Na 50%, Si 50%"}, {"frequency_cm-1": 159, "symmetry": "Bg", "relative_intensity": null, "raman_active": true, "kinetic_energy": "Na 62%, Si 38%"}, {"frequency_cm-1": 160, "symmetry": "Au (∥ b)", "relative_intensity": 32, "raman_active": false, "kinetic_energy": "Na 78%, Si 22%"}, {"frequency_cm-1": 170, "symmetry": "Ag", "relative_intensity": null, "raman_active": true, "kinetic_energy": "Na 68%, Si 32%"}, {"frequency_cm-1": 171, "symmetry": "Au (∥ b)", "relative_intensity": 47, "raman_active": false, "kinetic_energy": "Na 88%"}, {"frequency_cm-1": 175, "symmetry": "Bg", "relative_intensity": null, "raman_active": true, "kinetic_energy": "Na 81%, Si 19%"}, {"frequency_cm-1": 188, "symmetry": "Bu (⊥ b)", "relative_intensity": 100, "raman_active": false, "kinetic_energy": "Na 65%, Si 35%"}, {"frequency_cm-1": 194, "symmetry": "Au (∥ b)", "relative_intensity": 43, "raman_active": false, "kinetic_energy": "Na 79%, Si 21%"}, {"frequency_cm-1": 205, "symmetry": "Bu (⊥ b)", "relative_intensity": 100, "raman_active": false, "kinetic_energy": "Na 58%, Si 42%"}, {"frequency_cm-1": 210, "symmetry": "Ag", "relative_intensity": null, "raman_active": true, "kinetic_energy": "Na 81%, Si 19%"}, {"frequency_cm-1": 214, "symmetry": "Bg", "relative_intensity": null, "raman_active": true, "kinetic_energy": "Na 79%, Si 21%"}, {"frequency_cm-1": 291, "symmetry": "Au (∥ b)", "relative_intensity": 0, "raman_active": false, "kinetic_energy": "Si 96%", "motion": "stretches Si–Si antisymmetrically"}, {"frequency_cm-1": 296, "symmetry": "Ag", "relative_intensity": null, "raman_active": true, "kinetic_energy": "Si 93%", "motion": "stretches Si–Si antisymmetrically"}, {"frequency_cm-1": 318, "symmetry": "Au (∥ b)", "relative_intensity": 5, "raman_active": false, "kinetic_energy": "Si 98%", "motion": "stretches Si–Si antisymmetrically"}, {"frequency_cm-1": 325, "symmetry": "Ag", "relative_intensity": null, "raman_active": true, "kinetic_energy": "Si 92%", "motion": "stretches Si–Si antisymmetrically"}, {"frequency_cm-1": 357, "symmetry": "Ag", "relative_intensity": null, "raman_active": true, "kinetic_energy": "Si 98%", "motion": "stretches Si–Si"}, {"frequency_cm-1": 357, "symmetry": "Au (∥ b)", "relative_intensity": 14, "raman_active": false, "kinetic_energy": "Si 100%", "motion": "stretches Si–Si"}, {"frequency_cm-1": 376, "symmetry": "Bu (⊥ b)", "relative_intensity": 21, "raman_active": false, "kinetic_energy": "Si 98%", "motion": "stretches Si–Si"}, {"frequency_cm-1": 379, "symmetry": "Bg", "relative_intensity": null, "raman_active": true, "kinetic_energy": "Si 100%", "motion": "stretches Si–Si"}, {"frequency_cm-1": 398, "symmetry": "Bu (⊥ b)", "relative_intensity": 17, "raman_active": false, "kinetic_energy": "Si 98%", "motion": "stretches Si–Si"}, {"frequency_cm-1": 402, "symmetry": "Bg", "relative_intensity": null, "raman_active": true, "kinetic_energy": "Si 97%", "motion": "stretches Si–Si"}, {"frequency_cm-1": 504, "symmetry": "Ag", "relative_intensity": null, "raman_active": true, "kinetic_energy": "Si 100%", "motion": "stretches Si–Si symmetrically"}, {"frequency_cm-1": 504, "symmetry": "Au (∥ b)", "relative_intensity": 0, "raman_active": false, "kinetic_energy": "Si 99%", "motion": "stretches Si–Si symmetrically"}]}, "measured": ["The measured highest Raman-active phonon that isn't an LO mode is 480 cm⁻¹, at room temperature, by Raman spectroscopy, on a powder (Quesada Cabrera et al., Journal of Solid State Chemistry, 2009).", "A measured frequency includes anharmonicity, which a harmonic one leaves out, and a mode that the measurement doesn't see can lie higher."], "ground_state": {"method": "r²SCAN", "program": "dft", "energy_above_hull_meV_per_atom": 0, "magnetic_order": "none"}, "notes_on_the_results": {"notes": ["The second strongest line, at 188 cm⁻¹, is 100% as strong as the strongest, so a small error could make them change places.", "The Born charges, as means over directions and each element's atoms, are 1.19 for Na and −1.19 for Si. A line's dipole needn't follow from the mean Born charges, since their principal values run from 0.81 to 1.57 for Na and from −2.11 to −0.70 for Si.", "The remaining notes are on the crystal's structure and ground state.", "The crystal's relaxation moved far from the starting structure."]}, "run_times": {"this_property": ["r²SCAN DFPT Γ-point phonons, permittivity and Born charges with their ground state (16 atoms, 48 k-points, further k-points of its own for the field's response): 1.8 min on 16 vCPUs (Intel Xeon)."]}}